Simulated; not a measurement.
{"formula": "Sr2CdPtO6", "space_group": "P2_1/c", "property": "orbital make-up of the electronic states", "method": {"name": "r²SCAN, with Löwdin's projections of the states", "program": "our DFT code", "known_error": "In our tests on 61 crystals, our DFT code and VASP agreed within 0.05 eV on a centre and 1 point on a share nine times in ten, but another choice of orbitals often changes a share by 10 to 60% of itself, and typically moves a centre by 0.1 eV, or by 0.3 for an early metal's d and 0.7 for a metal's p."}, "notes": ["Our DFT code projects the states on free atoms' orbitals, made orthogonal by Löwdin's method, and our own script averages over energy, so counts and shares are approximate.", "A shell's centre is the mean energy of the middle 80% of its filled states, over all its element's atoms, and its marks are the means around their 10% and 90% points. Its count includes its share of the bonds, so a formally empty shell has one too.", "What a shell has below the lowest energy that is counted, as in the 2s bands of N, O and F, is left out, so its count can be short.", "In our tests against measurement (in arXiv:1505.05245 and arXiv:2007.11150), r²SCAN put the d states of Zn and Cd 1.6 to 3.2 eV too high.", "Energies are from the Fermi level, and states are counted down to −12 eV, or −17 for Cd 4d. A shell may have gaps between its marks, so its centre is a mean and needn't be a level. Weight in a distant band can pull a mark far out, and the centre too.", "Densities of states are of both spins, and are converged to about 5%, except beside narrow peaks and in dips. Those at the Fermi level are averaged over about 0.1 eV, so beside a steep edge they take in its tail.", "The rest of the states lies in shells that aren't named, such as most elements' outer s, or in no orbital, as between the atoms. Most metals' empty p shells aren't projected on, so their neighbours' counts and shares take in part of that weight.", "The empty d shell of Sr is projected on for the shares, and not for the counts.", "The d shell of Sr is wide enough to take in part of the neighbours' states, so its weight at the Fermi level can be too high.", "These states are calculated without spin–orbit coupling, which would split Pt 5d.", "The remaining notes are on the crystal's structure and ground state.", "Without a U, r²SCAN can turn an insulating oxide or halide with moments into a metal.", "The magnetic orders were compared without spin–orbit coupling, which is strong on Pt, and can change which is lowest.", "r²SCAN can give a metal moments that are too large, or that the real one lacks, and can choose the wrong order."], "caution": "The crystal's structure or ground state is in some doubt; see the notes after the results.", "structure": {"cell": {"a": 5.719, "b": 5.865, "c": 9.91, "beta": 124.96}, "sites": [["Sr", "4e", 0.2604, 0.0492, 0.7498], ["Cd", "2a", 0, 0, 0], ["Pt", "2d", 0.5, 0, 0.5], ["O", "4e", 0.1825, 0.0275, 0.2676], ["O", "4e", 0.2648, 0.6872, 0.0407], ["O", "4e", 0.3644, 0.225, 0.0486]], "relaxed_in": "r²SCAN", "starting_structure": "a calculated one from the Alexandria database"}, "values": {"filled_shells": {"Cd 4d": {"electrons_per_atom": 9.9, "centre_eV": -7.02, "lower_mark_eV": -7.7, "upper_mark_eV": -4.8}, "Pt 5d": {"electrons_per_atom": 7.1, "centre_eV": -5.09, "lower_mark_eV": -6.8, "upper_mark_eV": -0.6}, "O 2p": {"electrons_per_atom": 5.1, "centre_eV": -2.45, "lower_mark_eV": -6.0, "upper_mark_eV": -0.7}}, "states_at_the_fermi_level_per_eV_per_atom": 0.47, "mean_states_per_eV_per_atom_in_ranges_from_the_fermi_level": {"−1.5 to 0 eV": 0.82, "−0.3 to 0 eV": 0.37, "0 to 0.3 eV": 0.52, "0 to 1.5 eV": 0.13}, "shares_at_the_fermi_level_percent": {"O 2p": 58, "Pt 5d": 33, "Sr 4d": 4, "Cd 4d": 1, "the rest": 4}, "states_at_the_fermi_level_per_eV_per_atom_of_its_element": {"Sr 4d": 0.083, "Cd 4d": 0.044, "Pt 5d": 1.56, "O 2p": 0.46}}, "ground_state": {"method": "r²SCAN", "program": "our DFT code", "energy_above_hull_meV_per_atom": 56, "magnetic_order": "ferromagnetic"}, "notes_on_the_results": {"notes": ["Within 1.5 eV of the Fermi level the density of states, per eV and atom and averaged over about 0.1 eV, is highest (1.38) at −1.45 eV. It stays above half of that from −2.28 to −0.53 eV, which reaches beyond those 1.5 eV. Within 1.5 eV of the Fermi level it is lowest (0.000) at +1.35 eV.", "The remaining notes are on the crystal's structure and ground state.", "Spin–orbit coupling takes the ground state's density of states at the Fermi level from 0.47 to 0.22 per eV per atom.", "By the formula's charges, its Pt has four 5d electrons, and in an octahedron spin–orbit coupling usually leaves such an ion with no moment (J = 0). So the real crystal may well have no moments on Pt, and no order of them. In our tests K₂OsBr₆ and Ba₂YIrO₆ kept their moments even with the coupling, though both are really non-magnetic (Warzanowski et al., doi:10.1103/PhysRevB.108.125120, 2023; and Hammerath et al., arXiv:1707.06027, 2017)."]}, "run_times": {"this_property": ["Our DFT code, r²SCAN single point with density of states, 2 runs (20 atoms, 180 k-points, 1,056-point k-mesh for the density of states, spin-polarised): 2.6 to 6.9 min each on 16 vCPUs (Intel Xeon).", "Of these, the runs added for the analysis of the shells (methods run: r²SCAN) used 41 vCPU-minutes.", "Of these, the runs added for the analysis of the Fermi level (methods run: r²SCAN) used 1.8 vCPU-hours.", "A calculation may also rest on runs that weren't added for it."]}}